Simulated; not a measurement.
{"step": "SiCl3N(C(CH3)(NCH3))(CH3)* → Me-amd* + SiCl3*", "abbreviations": {"Me-amd": "N,N'-dimethylacetamidinate, C4H9N2"}, "face": "MnP-type RhSi(011)", "about": "Part of a network of reactions for the thermal atomic layer deposition of RhSi on itself. The slab was cut from the crystal at rev-vdW-DF2's lattice (a = 5.570, b = 3.107, c = 6.393 Å), and is 7.0 Å thick, with its lowest 50% of atoms held and Si outermost. In rev-vdW-DF2 it had the lowest surface energy of 38 endings of 9 low-index faces that aren't polar, each in its smallest cell, at chemical potentials midway between those of the film's equilibria with its two neighbouring solids. In rev-vdW-DF2's tests of this slab with Cl, CO and an adatom, a finer k-mesh than the energies' moved an energy of adsorption by up to 0.02 eV (1.2%), and more held layers by 0.05 eV (3.8%), where the percentages are of those energies' mean size. The film is taken to be this form of the crystal, though it may grow in another, or be amorphous.", "method": "Plane-wave PAW DFT in our DFT code. rev-vdW-DF2 made the structures and vibrations, from starts that learned potentials proposed, and r²SCAN+rVV10, optB88-vdW and RPBE are single points on those structures. optB88-vdW is close kin to rev-vdW-DF2, so their agreement shows little, and RPBE has no dispersion, so it binds large fragments too weakly. A star marks what is adsorbed. Each fragment is alone in its cell on a clean face, where a film that grows is crowded and rough. Energies are electronic, with no zero-point energy unless they say so. The slab is Rh48Si48, with its lowest 48 atoms held, in a cell of 1.58 nm² by 25 Å, with a dipole correction. Its k-mesh is 2×2 shifted for structures and 2×2 shifted for energies, which are extrapolated from a Gaussian smearing of 0.2 eV. Each energy had a search for lower electronic states. rev-vdW-DF2's also tested for a magnet, and the other methods have spin only where it found one. Wavenumbers are with the slab held still, so by the reduced mass the stretch of a bond to one of its atoms is too low, by up to about half where that atom is much the lighter. Reactants and products are each at their lowest found, and apart, from runs that aren't among those timed here. For a metal complex that any cycle doses, a whole silane, H2, O2, O3 and N2O, that is only among the forms in which it lands from the gas. Free molecules and solids were relaxed in rev-vdW-DF2 too, in cells and meshes of their own, and each method has one cutoff for them and the slab. Atoms count as bonded within 1.22 times the sum of their covalent radii plus 0.1 Å, and hollows of different stacking aren't told apart.", "search": "The learned potential PET-MAD began 36 scans and 80 guesses with the bonds half made, and refined the lowest. Another learned potential climbed from 32 copies of the lowest tops. DFT tried 3 of the lowest paths, and a lower one may exist. Moves between sites and conformers are taken to be faster than the step. One calculator jumped between all these structures, which is the likely cause of any warning on its trajectory's energy.", "known_errors": ["Against 15 barriers of small molecules on Ru, Rh, Ir and NiAl, derived from measurements (three are those of functionals that match molecular beams, one of them RPBE), the mean absolute error was 0.41 eV (46% of the mean size) in rev-vdW-DF2, 0.50 (55%) in r²SCAN+rVV10, 0.35 (39%) in optB88-vdW and 0.16 (18%) in RPBE. On average rev-vdW-DF2 put the 7 from the gas 0.56 eV (77%) too low, the 5 splittings on the surface 0.29 eV (31%) too low and the 3 recombinations 0.28 eV (22%) too high. In rev-vdW-DF2, 29 differences between them of over 0.2 eV (0.87 on average) were 58% off, and 86% had the right sign. So rev-vdW-DF2 missed our pass mark (0.2 eV and 25%, with differences under 50% off and 85% right in sign). RPBE met it. Trends between faces are barely tested. No measured case had a halogen, a precursor or a large ligand, or was on Mo or a silicide.", "A random 162 steps were searched again on PET-MAD alone, about three times as hard and from another seed. In rev-vdW-DF2 its top was over 0.1 eV lower (about 14% of a typical barrier) in 24, and that much higher in 11. Only 10 of the lower ones were converged saddles that lead to the products, and those were at most 0.5 eV lower.", "As a test of the program alone, VASP made r²SCAN+rVV10 single points on the same structures for 1099 steps of smaller fragments without spin. Its barriers differed from our DFT code's by a mean 0.004 eV (0.6% of their mean size), and by at most 0.03."], "outcome": "On the lowest proposed path DFT couldn't converge this step's saddle, so the barrier is only an estimate, which may be too high or too low. The top is no stationary point: DFT relaxed it with its reacting coordinates held where PET-MAD's path was highest, and with springs on any other bond within the adsorbate that was about to part. Its distances from the slab were held too, as a first relaxation slid away from that point or was otherwise unsound. ", "reaction_energy_eV": {"rev-vdW-DF2": -1.17, "r²SCAN+rVV10": -1.15, "optB88-vdW": -1.12, "RPBE": -1.08, "range": "0.09 eV, 8% of their mean size (0.05 eV without RPBE)", "signs": "agree"}, "in_rev-vdW-DF2": {"apart": {"SiCl3N(C(CH3)(NCH3))(CH3)*": "N to 1 Si", "Me-amd*": "N to 1 Si (×2)", "SiCl3*": "Si to 1 Rh"}, "at_the_top": {"bonds_to_the_slab_Å": {"N5–Si(s)": [1.8], "C6–Si(s)": [2.35], "Si16–Si(s)": [2.38], "Cl18–Si(s)": [2.43]}, "own_bonds_Å": {"N5–C6": 1.37, "C6–C7": 1.49, "C6–N11": 1.3, "N11–C12": 1.46, "Si16–Cl17": 2.09, "Si16–Cl18": 2.22, "Si16–Cl19": 2.07}, "bader_charge_e": -1.23, "bader_charges_e": {"C1": 0.34, "N5": -1.43, "C6": 1.0, "C7": -0.0, "N11": -1.15, "C12": 0.32, "Si16": 1.65, "Cl17": -0.72, "Cl18": -0.69, "Cl19": -0.72}, "work_function_eV": {"clean": 4.84, "with_it": 4.63}, "largest_move_of_a_slab_atom_Å": 0.38, "wavenumbers_cm-1": "106i 16i 31 42 57 62 74 86 99 106 119 123 161 165 188 189 189 194 243 250 305 363 391 471 478 503 572 598 788 904 1003 1029 1069 1078 1086 1122 1162 1316 1350 1379 1400 1402 1412 1418 1426 1432 1434 1549 2883 2887 2907 2943 2947 2973 2974 2985 3085"}}, "notes": ["SiCl3N(C(CH3)(NCH3))(CH3)* is taken as it lands from the gas, with no full bond from its Si to the slab. A form with one may be much lower, and may be the one in which it lands on another face.", "In RPBE the reactant lies above the free molecule at this structure, so that method's rates here mean little."], "run_times": ["a search for a fragment's poses with the learned potential PET-MAD (115 atoms): 1,068 s on 16 vCPUs (AMD EPYC).", "a search for a step's saddles with the learned potential PET-MAD (115 atoms): 3,832 s on 16 vCPUs (AMD EPYC).", "rev-vdW-DF2 search for a saddle and its ends in our DFT code, with the learned potential PET-MAD choosing the steps (115 atoms): 13,239 s on 16 vCPUs (AMD EPYC).", "rev-vdW-DF2 relaxation of a slab in our DFT code (96 atoms): 34 s on 16 vCPUs (AMD EPYC).", "rev-vdW-DF2 single point on a slab in our DFT code, with a search for lower electronic states, 3 runs (96 to 115 atoms): 30 to 326 s each on 16 vCPUs (AMD EPYC).", "r²SCAN+rVV10 single point on a slab in our DFT code, with a search for lower electronic states, 2 runs (96 to 115 atoms): 138 to 662 s each on 16 vCPUs (AMD EPYC, Intel Xeon).", "optB88-vdW single point on a slab in our DFT code, with a search for lower electronic states, 2 runs (96 to 115 atoms): 26 to 187 s each on 16 vCPUs (AMD EPYC, Intel Xeon).", "RPBE single point on a slab in our DFT code, with a search for lower electronic states, 2 runs (96 to 115 atoms): 19 to 42 s each on 16 vCPUs (AMD EPYC, Intel Xeon).", "searches for saddles and their ends with a learned potential, and not DFT (115 atoms): 12 s on one shared H100.", "rev-vdW-DF2 relaxation of a held top in our DFT code, with the learned potential PET-MAD choosing the steps (115 atoms): 249 s on 16 vCPUs (Intel Xeon).", "rev-vdW-DF2 force constants of an adsorbate by finite differences in our DFT code, 4 runs (115 atoms): 465 to 950 s each on 16 vCPUs (AMD EPYC, Intel Xeon)."]}